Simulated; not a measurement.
{"formula": "Ta2Nb6V", "space_group": "P-1", "property": "relaxed structure and formation energy", "method": {"name": "r²SCAN", "program": "dft", "known_error": "On magnetic metals in our tests, it missed measured formation enthalpies by 0.08 eV per atom and volumes by 2% on average. Its competing phases and elements may have used any of our builds. Put on one zero, their energies agreed within 0.13 meV per atom in nine of ten, but about one magnetic run in fifty ended in another state."}, "notes": ["A learned potential took the relaxation's first steps, and DFT finished it. No distortion of lower symmetry was looked for, except any that an order of spins or orbitals brings, so the crystal may be unstable against one.", "The values with spin–orbit coupling rest on a further run, with no atom moved and the spins started along c. All the others leave it out.", "The hull is built from a list of measured and predicted phases of these elements, in the same method. Most of those were relaxed by a learned potential and then loosely by DFT, which in a few left the potential's cell as it was.", "In our tests the cohesive energies of 22 transition metals missed by 0.4 eV per atom on average, and a compound carries its elements' errors in proportion.", "The states at the Fermi level are averaged over about 0.1 eV.", "A label such as Nb1 counts that element's sites, in the structure's order.", "The formation energy is relative to bcc Ta, bcc Nb and bcc V.", "Our list of phases has no other structure of this formula, so none was compared.", "r²SCAN can give a metal moments that are too large, or that the real one lacks, and can choose the wrong order."], "structure": {"cell": {"a": 2.846, "b": 7.151, "c": 8.021, "alpha": 79.17, "beta": 89.97, "gamma": 82.39}, "sites": [["Ta", "2i", 0.1158, 0.6676, 0.5546], ["Nb", "2i", 0.2276, 0.3302, 0.1091], ["Nb", "2i", 0.3425, 0.9985, 0.6722], ["Nb", "2i", 0.4446, 0.6732, 0.2196], ["V", "1a", 0, 0, 0]], "relaxed_in": "r²SCAN", "before_relaxation": {"source": "a calculated one from the Alexandria database", "space_group": "P-1", "cell": {"a": 2.855, "b": 7.229, "c": 7.979, "alpha": 79.29, "beta": 89.19, "gamma": 82.04}, "sites": [["Ta", "2i", 0.1174, 0.6664, 0.5553], ["Nb", "2i", 0.2288, 0.3285, 0.1082], ["Nb", "2i", 0.3456, 0.9987, 0.6726], ["Nb", "2i", 0.4441, 0.674, 0.2177], ["V", "1a", 0, 0, 0]]}}, "values": {"formation_energy_eV_per_atom": 0.019, "energy_above_hull_meV_per_atom": 44, "cohesive_energy_eV_per_atom": 6.56, "band_gap_eV": 0.0, "states_at_fermi_level_per_eV_per_atom": 1.26, "unenhanced_sommerfeld_coefficient_mJ_per_K2_per_mol_of_atoms": 2.97, "density_g_per_cm3": 10.14, "volume_Å3_per_atom": 17.65, "magnetic_order": "antiferromagnetic", "kind_of_order_is_decided_in_this_method": true, "net_moment_μB_per_formula_unit": 0.0, "formation_energy_with_spin_orbit_eV_per_atom": 0.018, "band_gap_with_spin_orbit_eV": 0.0, "states_at_fermi_level_with_spin_orbit_per_eV_per_atom": 1.27, "dimensions_of_bonding": 3, "is_polar": false, "nearest_neighbours_Å": {"Nb–Nb": 2.79, "Nb–V": 2.8, "Ta–Nb": 2.84}, "neighbours": {"Ta": "10 Nb (5 at 2.84 to 2.88 and 5 at 3.27 to 3.34 Å) and 4 Ta (2 at 2.85, 1 at 2.86 and 1 at 3.27 Å)", "Nb1": "10 Nb (6 at 2.79 to 2.90 and 4 at 3.26 to 3.34 Å), 2 V at 2.82 and 3.25 Å and 2 Ta at 2.87 and 3.29 Å", "Nb2": "8 Nb (5 at 2.79 to 2.90 and 3 at 3.26 to 3.38 Å), 2 V at 2.81 and 3.23 Å and 4 Ta (2 at 2.85 to 2.87 and 2 at 3.27 to 3.28 Å)", "Nb3": "8 Nb (5 at 2.79 to 2.90 and 3 at 3.26 to 3.34 Å), 2 V at 2.80 and 3.24 Å and 4 Ta (2 at 2.84 to 2.88 and 2 at 3.29 to 3.34 Å)", "V": "12 Nb (6 at 2.80 to 2.82 and 6 at 3.23 to 3.25 Å) and 2 V at 2.85 Å"}, "lowest_mixture_of_other_formulas": [{"formula": "Ta3Nb13", "space_group": "Amm2", "share_of_atoms": 0.784, "formation_energy_eV_per_atom": -0.003, "structure_is_from": "Alexandria"}, {"formula": "TaV2", "space_group": "P6_3/mmc", "share_of_atoms": 0.167, "formation_energy_eV_per_atom": -0.136, "structure_is_by_analogy": true}, {"formula": "Ta2Nb3", "space_group": "C2/m", "share_of_atoms": 0.049, "formation_energy_eV_per_atom": -0.005, "structure_is_by_analogy": true}], "energy_above_that_mixture_meV_per_atom": 44}, "notes_on_the_results": {"notes": ["The TaV₂ in the mixture lies 15 meV per atom below a measured form, which is in space group Fd-3m (COD 1527465)."]}, "run_times": {"relaxation_and_ground_state": ["The learned potential PET-OMat, first guess at the structure, which DFT may not use (9 atoms): 8 s on 4 vCPUs (AMD EPYC).", "r²SCAN single point, 2 runs (9 atoms): 13 s (224 k-points, light settings) and 29 s (72 k-points, spin-polarised) on 4 vCPUs.", "r²SCAN single point, 21 runs (spin-polarised): from 12 s (9 atoms, 224 k-points, light settings) to 89 s (18 atoms, 300 k-points) on 16 vCPUs, summing to 11 min.", "r²SCAN relaxation, 5 runs (spin-polarised): from 39 s (9 atoms, 280 k-points, 6 steps) to 1.7 min (18 atoms, 300 k-points, 5 steps) on 16 vCPUs, summing to 5.3 min.", "r²SCAN single point with band energies (18 atoms, 300 k-points, bands at 324 k-points, spin-polarised): 1.7 min on 16 vCPUs (AMD EPYC).", "r²SCAN single point with density of states (18 atoms, 60 k-points, 480-point k-mesh for the density of states, spin-polarised): 34 s on 16 vCPUs (AMD EPYC).", "r²SCAN+SOC single point with density of states (18 atoms, 60 k-points, 480-point k-mesh for the density of states): 3.3 min on 16 vCPUs (AMD EPYC).", "Together these used 5.8 vCPU-hours."]}}